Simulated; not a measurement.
{"formula": "SrZrO3", "space_group": "Pnma", "property": "point defect", "of": {"defect": "Zr on Sr's site"}, "method": {"name": "DD-RSH-CAM supercell at one k-point, with the atoms relaxed from where r²SCAN left them after a search in PBEsol, and corrected for its size, with r²SCAN's changes of energy in a larger supercell of 200 atoms", "program": "VASP 6.6.1, with our DFT code for the band gap and the permittivities, and pydefect 0.10.1 for the correction", "known_error": "This sort of defect wasn't checked systematically, but donors' levels deeper than 0.1 eV were 0.4 eV from measured ones on average, and anion vacancies' 0.2 eV; those tests had no larger supercell and no relaxation in the hybrid."}, "notes": ["Charges from +2 to 0 were calculated, in a supercell of 80 atoms whose images lie 11.6 Å apart. There, at one mean-value k-point, away from Γ, VASP relaxed 16 defect structures with PBEsol, and then, with r²SCAN, the best at each charge that the defect held. A relaxation stops, often at its first step in the second functional, once it is predicted to gain under 4 meV more in the first or 8 meV in the second, and that gain is counted. One that runs out of steps may have up to 50 meV left. The size correction (after Kumagai and Oba) uses a static permittivity of 33 to 38 by axis.", "Each charge's spin was chosen at a k-point that splits degenerate levels, and in PBEsol unless another came close there, so a higher one may be the true one. Only the nearest neighbours are listed, so longer bonds may be left out.", "The remaining notes are on the crystal's structure and ground state.", "The gap in r²SCAN is typically 20 to 30% too narrow, by our tests."], "caution": "Some of these results are doubtful; see the notes after them.", "values": {"host_band_gap_eV": 6.59, "stable_charges": [2, 1, 0], "further_charges_may_be_stable": true, "transition_levels": [{"charges": "+2/+1", "above_valence_band_eV": 5.77, "below_conduction_band_eV": 0.82}, {"charges": "+1/0", "above_valence_band_eV": 5.91, "below_conduction_band_eV": 0.69}], "capture_of_a_carrier": {"charge_before": 1, "captures": "hole", "zero_phonon_line_eV": 5.77, "relaxation_energy_eV": 1.46, "mean_phonon_energy_meV": 63, "huang_rhys_factor": null, "classical_barrier_to_nonradiative_capture_eV": 3.17, "emission_peak_if_radiative_eV": 4.31, "emission_width_at_300_K_eV": 0.78}}, "structure": {"cell": {"a": 5.839, "b": 8.209, "c": 5.794}, "sites": [["Sr", "4c", 0.0303, 0.25, 0.4933], ["Zr", "4a", 0, 0, 0], ["O", "4c", 0.4814, 0.25, 0.5744], ["O", "8d", 0.2147, 0.5393, 0.7145]], "relaxed_in": "r²SCAN", "starting_structure": "a measured one from the Crystallography Open Database"}, "ground_state": {"method": "r²SCAN", "program": "our DFT code", "energy_above_hull_meV_per_atom": 0, "magnetic_order": "none"}, "notes_on_the_results": {"notes": ["VASP then relaxed the perfect cell and four of the defect's structures in DD-RSH-CAM, on the same lattice. The perfect cell's atoms moved by up to 0.03 Å, which gained 0.08 eV, and the defect's structures were given the same moves beforehand. The valence-band top is the perfect cell's highest level, moved by r²SCAN's step from its k-point to the true top. The gap of 6.59 eV is DD-RSH-CAM's by our DFT code on r²SCAN's structure, less the 0.01 eV by which relaxing narrowed it at the cell's k-point. DD-RSH-CAM's share of exact exchange falls from 100% at short range to 24% at long range, which is the inverse of the crystal's electronic permittivity, and is half way between at 0.3 Å. Where a band edge is made of d levels whose shell isn't full, DD-RSH-CAM's gap can be far too wide: by 1 to 3 eV in the monoxides from MnO to NiO (Liu et al., 2020, J. Phys.: Condens. Matter 32, 015502). In our tests it is 0.7 eV too wide in TiO₂, whose shell is empty, and in LiCoO₂, whose cobalt has no moment, it is 6.5 eV where HSE06 gives 4.2.", "With r²SCAN, VASP also relaxed the states that are stable or nearly so in a larger supercell, of 200 atoms whose images lie 15.4 Å apart, and corrected them likewise. That changed their energies by −0.16 eV at +2, −0.06 eV at +1 and +0.04 eV at 0. DD-RSH-CAM wasn't run in that cell, and its energies at those charges are given the same changes.", "As the Fermi level rises through the gap, the defect's charge goes from +2 to +1, then 0. (+2/+1) lies 5.77 eV above the valence-band top and 0.82 eV below the conduction-band bottom. (+1/0) lies 5.91 eV above the valence-band top and 0.69 eV below the conduction-band bottom. No negative state was found to be stable in the gap.", "Counting from the valence-band top, the study from r²SCAN's energies, in HSE06's gap of 5.3 eV, has (+2/+1) at 4.74 eV; (+1/0) not settled. That puts (+2/+1) 0.57 eV below HSE06's conduction-band bottom. That study's energy at a charge of +1 isn't plain r²SCAN's, whose self-interaction tends to spread a carrier. The trapped electron's energy is taken from its orbital, as calculated in the same structure without that carrier.", "At a charge of +2, it has 8 O at 2.15 to 3.06 Å, where Sr had 8 O at 2.54 to 2.90 Å, and lies 0.3 Å off the site. At a charge of +1, with one unpaired electron and 76% of the atoms' spin on one Zr, it has 6 O at 2.20 to 2.39 Å, where Sr had 8 O at 2.54 to 2.90 Å (of which 3 O are now 3.50 to 3.56 Å away), and lies 0.9 Å off the site. At a charge of 0, it has 6 O at 2.23 to 2.51 Å, where Sr had 8 O at 2.54 to 2.90 Å (of which 3 O are now 3.58 to 3.74 Å away), and lies 1.0 Å off the site.", "The defect's own relaxation in DD-RSH-CAM gained 0.06 eV at +2, 0.04 eV at +1 and 0.05 eV at 0. With self-interaction taken out, the study in r²SCAN traps an electron 0.57 eV from the conduction-band bottom, at a charge of +1. Methods can differ by half an eV or more on such a carrier, even on one structure.", "At a charge of +1 the defect can capture a hole from the valence-band top, which frees 5.77 eV. The atoms then move, by 8.1 amu^½ Å in mass-weighted distance, and give 1.46 eV to phonons, so the emission peaks at 4.31 eV. Of that relaxation, 0.52 eV is the correction for the cell's size, mostly for the ions' polarisation beyond it. The motion and its forces are only those within the cell. By the forces that set off that motion, the phonons' mean energy is 63 meV, and so the Huang–Rhys factor is 23. That makes the band 0.72 eV wide at half its height in the cold, and 0.78 eV at 300 K. The two states' parabolas cross 3.2 eV up, which is the classical barrier to capture without light. Any error in DD-RSH-CAM's gap passes into these energies. Stiff modes rule the phonons' mean energy, and far softer ones the atoms' motion, so that Huang–Rhys factor can't be trusted. This isn't the light of a transition within Zr's own d or f shells, which wasn't calculated. This hybrid's light wasn't checked against measurement.", "Where Zr has a partly filled d or f shell, its levels are less sure, since its starting structures and spins come from semilocal functionals, and a hybrid too can misplace such a shell. No run was made at a negative charge, since the search stops where PBEsol shows no level of the defect's own for more electrons, so such a state isn't ruled out.", "The charge +1 is stable by only 0.07 eV, which is within this method's error, so it may not be stable at all."]}, "run_times": {"this_property": ["Our DFT code, r²SCAN DFPT permittivity and Born charges with their ground state (20 atoms, 36 k-points, further k-points of its own for the field's response): 1.8 min on 4 vCPUs (Intel Xeon).", "Our DFT code, RPA@r²SCAN dielectric matrix at one q-point with its ground state (20 atoms, 2 k-points, 1,159 empty bands, 150 eV screening cutoff): 16 s on 16 vCPUs (AMD EPYC).", "Our DFT code, DD-RSH-CAM single point (20 atoms, 24 k-points): 35 s on 16 vCPUs (AMD EPYC).", "Our DFT code, DD-RSH-CAM's screened stand-in single point with band energies (20 atoms, 24 k-points, bands at 7 k-points): 96 s on 16 vCPUs (AMD EPYC).", "Our DFT code, r²SCAN single point (20 atoms, 36 k-points): 6 s on 4 vCPUs (Intel Xeon 6975P-C).", "Our DFT code, HSE06 single point with band energies (20 atoms, 24 k-points, bands at 7 k-points): 3.4 min on 16 vCPUs (Intel Xeon).", "Our DFT code, r²SCAN single point with band energies (20 atoms, 64 k-points, bands at 4 k-points): 8 s on 4 vCPUs (AMD EPYC 9R45).", "Our DFT code, r²SCAN DFPT Γ-point phonons, permittivity and Born charges with their ground state (20 atoms, 36 k-points, further k-points of its own for the field's response): 36 s on 16 vCPUs (Intel Xeon).", "pydefect, finite-size charge corrections, 24 runs: 1 to 4 s each on 4 vCPUs, summing to 58 s.", "Its runs, timed or not, include those on the perfect crystal, and the semilocal search for the defect's structures."]}}